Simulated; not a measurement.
{"formula": "Ag7PS6", "space_group": "P2_13", "property": "piezoelectric response", "method": {"name": "r²SCAN, from the Berry phases and stresses of strained cells, the Born charges and the vibrations at Γ, at 0 K", "program": "dft", "known_error": "In our tests of r²SCAN on three crystals like wurtzite, d₃₃ was 2 to 20% from the measured one, and a soft crystal's coefficients, or those whose electrons' and atoms' parts largely cancel, can be much further off."}, "notes": ["The coefficients are the independent ones of one domain, in Voigt's notation, with x along a and y in the plane of a and b. e is for a held strain, and d for a free crystal. Both change sign in the inverted crystal.", "The remaining notes are on the crystal's structure and ground state.", "r²SCAN puts Cu's and Ag's filled d levels too high, so such a compound's gap is typically 0.6 to 1.1 eV too narrow, and can close."], "caution": "Some of these results are doubtful; see the notes after them.", "values": {"largest_longitudinal_e_C_per_m2": 0.33, "largest_longitudinal_d_pC_per_N": 10.8, "largest_shear_d_pC_per_N": 18.7, "size_of_hydrostatic_d_pC_per_N": 0.0, "largest_longitudinal_g_mV_m_per_N": 74.3, "largest_thickness_coupling_k2_percent": 1.1, "largest_shear_thickness_coupling_k2_percent": null, "largest_clamped_film_e31f_C_per_m2": 0.36, "largest_harvesting_figure_GPa": 0.92, "e_C_per_m2": {"e14": 0.29}, "d_pC_per_N": {"d14": 18.7}, "elastic_constants_GPa": {"C11": 65.1, "C12": 41.2, "C44": 15.4}}, "structure": {"cell": {"a": 10.433}, "sites": [["Ag", "4a", 0.0983, 0.0983, 0.0983], ["Ag", "12b", 0.016, 0.3499, 0.3226], ["Ag", "12b", 0.0265, 0.762, 0.7608], ["P", "4a", 0.4982, 0.4982, 0.4982], ["S", "4a", 0.2317, 0.2317, 0.2317], ["S", "4a", 0.6132, 0.6132, 0.6132], ["S", "4a", 0.9655, 0.9655, 0.9655], ["S", "12b", 0.1065, 0.6219, 0.1153]], "relaxed_in": "r²SCAN", "starting_structure": "a calculated one from the Materials Project"}, "ground_state": {"method": "r²SCAN", "program": "dft", "energy_above_hull_meV_per_atom": 0, "magnetic_order": "none"}, "notes_on_the_results": {"notes": ["The longitudinal e is largest in size along [111], at +0.33 C/m². Of that, −0.33 comes from the electrons with the atoms held, and +0.66 from the atoms' shifts.", "A plate's most nearly longitudinal thickness vibration has a coupling k² of up to 1.1%, with the plate's normal along [111]. Along it, the static permittivity with the cell held is 15.8, and the stiffness against stretching is 70 GPa. A shear thickness vibration's k² is too unsure to count as a result, since a small error in the forces would change it by more than a quarter.", "In a film that its substrate holds in the plane, the transverse coefficient e₃₁,f, which is the charge on its faces for a stretch in the plane, is up to 0.36 C/m² in size, with the film's normal along (x, y, z) = (0.52, 0.52, 0.67). With that normal, e₃₁,f is −0.36 C/m² for a stretch along (x, y, z) = (0.71, −0.71, 0.00), against −0.31 for one across that. Of the −0.36, +0.36 comes from the electrons with the atoms held, and −0.72 from the atoms' shifts. The harvesting figure e₃₁,f²/ε is up to 0.92 GPa, with the normal along (x, y, z) = (0.53, 0.53, 0.67), where the film's relative permittivity is 16.0.", "In size, the largest longitudinal d is 10.8 pC/N, along [111]. The largest voltage coefficient g of a plate with electrodes on its faces, which is d over the free crystal's permittivity, both along its normal, is 74.3 mV m/N, along [111]. The largest shear coefficient of any cut is 18.7 pC/N in size, with the field along [001], and the shear in the plane normal to the field. The crystal isn't polar, so an equal pressure on all sides gives no polarisation.", "Those oversensitive figures came out as follows: the shear k² 3.7%.", "The lowest vibration at Γ, at 18 cm⁻¹, is too near zero to tell whether the crystal would distort."]}, "run_times": {"this_property": ["r²SCAN DFPT Γ-point phonons, permittivity and Born charges with their ground state (56 atoms, 3×3×3 k-mesh, further k-points of its own for the field's response): 13 min on 16 vCPUs (AMD EPYC).", "r²SCAN DFPT Γ-point phonons with their ground state (56 atoms, 5×5×5 k-mesh): 32 min on 16 vCPUs (AMD EPYC).", "r²SCAN single point with Berry-phase polarisation, 3 runs (56 atoms, 4×4×4 k-mesh): 2.2 to 5.0 min each on 16 vCPUs, summing to 12 min.", "Together these used 15 vCPU-hours."]}}